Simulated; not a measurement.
{"formula": "BaSrCa2Rh", "space_group": "P4/mmm", "property": "relaxed structure and formation energy", "method": {"name": "r²SCAN", "program": "dft", "known_error": "On alloys and other crystals with few anions or none in our tests, it missed measured formation enthalpies by 0.05 eV per atom and volumes by 1.5% on average. Its competing phases and elements may have used any of our builds. Put on one zero, their energies agreed within 0.13 meV per atom in nine of ten, but about one magnetic run in fifty ended in another state."}, "notes": ["A learned potential took the relaxation's first steps, and DFT finished it. No distortion of lower symmetry was looked for, except any that an order of spins or orbitals brings, so the crystal may be unstable against one.", "The hull is built from a list of measured and predicted phases of these elements, in the same method. Most of those were relaxed by a learned potential and then loosely by DFT, which in a few left the potential's cell as it was.", "In our tests the cohesive energies of 22 transition metals missed by 0.4 eV per atom on average, and a compound carries its elements' errors in proportion.", "The states at the Fermi level are averaged over about 0.1 eV.", "The formation energy is relative to bcc Ba, fcc Sr (ferromagnetic in r²SCAN, unlike the real metal; the moments lower that metal by about 8 meV per Sr atom), fcc Ca and fcc Rh.", "Our list of phases has no other structure of this formula, so none was compared.", "r²SCAN can give a metal moments that are too large, or that the real one lacks, and can choose the wrong order."], "caution": "Some of these results are doubtful; see the notes after them.", "structure": {"cell": {"a": 5.737, "c": 5.958}, "sites": [["Ba", "1a", 0, 0, 0], ["Sr", "1c", 0.5, 0.5, 0], ["Ca", "2e", 0, 0.5, 0.5], ["Rh", "1d", 0.5, 0.5, 0.5]], "relaxed_in": "r²SCAN", "before_relaxation": {"source": "a calculated one from the Alexandria database", "space_group": "P4/mmm", "cell": {"a": 5.726, "c": 5.96}, "sites": [["Ba", "1a", 0, 0, 0], ["Sr", "1c", 0.5, 0.5, 0], ["Ca", "2e", 0, 0.5, 0.5], ["Rh", "1d", 0.5, 0.5, 0.5]]}}, "values": {"formation_energy_eV_per_atom": -0.184, "energy_above_hull_meV_per_atom": 51, "cohesive_energy_eV_per_atom": 2.87, "band_gap_eV": 0.0, "states_at_fermi_level_per_eV_per_atom": 0.56, "unenhanced_sommerfeld_coefficient_mJ_per_K2_per_mol_of_atoms": 1.32, "density_g_per_cm3": 3.45, "volume_Å3_per_atom": 39.22, "magnetic_order": "ferromagnetic", "kind_of_order_is_decided_in_this_method": false, "net_moment_μB_per_formula_unit": 1.05, "dimensions_of_bonding": 3, "is_polar": false, "nearest_neighbours_Å": {"Ca–Rh": 2.87, "Sr–Rh": 2.98, "Ba–Sr": 4.06}, "neighbours": {"Ba": "4 Sr at 4.06 Å and 8 Ca at 4.14 Å [cuboctahedron]", "Sr": "2 Rh at 2.98 Å (180° apart) and 4 Ba at 4.06 Å", "Ca": "2 Rh at 2.87 Å (180° apart), 4 Ca at 4.06 Å, 4 Ba at 4.14 Å and 4 Sr at 4.14 Å", "Rh": "4 Ca at 2.87 Å and 2 Sr at 2.98 Å"}, "lowest_mixture_of_other_formulas": [{"formula": "Ca3Rh", "space_group": "Pnma", "share_of_atoms": 0.533, "formation_energy_eV_per_atom": -0.305, "structure_is_by_analogy": true}, {"formula": "Ba6Rh", "space_group": "Pnma", "share_of_atoms": 0.233, "formation_energy_eV_per_atom": -0.163, "structure_is_from": "Alexandria"}, {"formula": "Sr6Rh", "space_group": "Pnma", "share_of_atoms": 0.233, "formation_energy_eV_per_atom": -0.149, "structure_is_from": "Alexandria"}], "energy_above_that_mixture_meV_per_atom": 51}, "notes_on_the_results": {"notes": ["The magnetic order is undecided, since the lowest states are too close to rank with confidence."]}, "run_times": {"relaxation_and_ground_state": ["The learned potential PET-MAD, first guess at the structure, which DFT may not use (5 atoms): 10 s on 4 vCPUs (AMD EPYC).", "r²SCAN single point, 10 runs: from 6 s (5 atoms, 144 k-points, light settings) to 25 s (10 atoms, 96 k-points, spin-polarised, light settings) on 4 vCPUs (AMD EPYC), summing to 2.5 min.", "r²SCAN single point (20 atoms, 48 k-points, spin-polarised, light settings): 24 s on 16 vCPUs (AMD EPYC).", "r²SCAN relaxation (5 atoms, 200 k-points, spin-polarised, 5 steps): 23 s on 4 vCPUs (AMD EPYC).", "r²SCAN relaxation, 3 runs (spin-polarised): from 12 s (5 atoms, 432 k-points, 3 steps) to 65 s (20 atoms, 160 k-points, 3 steps) on 16 vCPUs (AMD EPYC), summing to 99 s.", "r²SCAN single point with band energies (5 atoms, 640 k-points, bands at 125 k-points, spin-polarised): 18 s on 16 vCPUs (AMD EPYC).", "Together these used 50 vCPU-minutes."]}}